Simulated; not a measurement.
{"material": "amorphous SiO₂/largely crystalline HfO₂ with an oxide layer of 75% P and 25% Ba", "family": "dipole layers between amorphous silica and largely crystalline hafnia", "design": {"dopant": "P", "codopant": "Ba", "share": 25}, "added_cations_1e14_per_cm2": {"Ba": 1.81, "P": 5.44}, "method": "Learned potentials made this structure. NEP89 quenched the two films, and PET-MAD relaxed them, and then, with every mass set to 25 u, melted the middle of the stack at 5000 K, held it at 3200 K for 4.5 ps, cooled it to 1400 K in 9 ps and then to 100 K, and relaxed it. r²SCAN at 500 eV (PAW, Γ point, dipole correction) then relaxed it for up to 12 steps, towards 0.12 eV/Å. Atoms tagged 0 stayed where the potentials put them, and those tagged 2 moved as one body. The undoped stacks' and crystalline oxides' values were calculated beforehand in the DFT code, with the same PAW files. A threshold shift is the vacuum step of a blank, which is the same stack with a layer of HfO₂, less this stack's. In trials with P alone, no chain of bonds joined the silica to the hafnia in 3 of 16 cells. The shift of such a cell is that of two separate faces with the oxide between them, and not of a bonded gate stack.", "check_against_measurements": "This method missed its check: for six elements, differences between mean shifts were 0.32 V off, where 0.25 was allowed and predicting no change gives 0.44. That supports a large change's direction, and not its size. The other quantities are unchecked. No measured shift was compared for Ba. No measured shift was compared for P.", "limits": "There is no silicon channel, gate metal or fixed charge, and the layer was put at the interface by hand. The potentials have no explicit long-range electrostatics. PET-MAD's energies favour large dipoles more than r²SCAN's do, so it probably exaggerates differences between layers. The slab's free faces can set its gap. The melt's height is fixed by an assumed volume for each oxide, which the added thickness mostly repeats.", "note": "This is one small glass. Its step scatters from glass to glass by 0.6 to 1.2 V, depending on the layer, so only the mean of many is a prediction. A state's shares are as the DFT code divides it among the atoms, and another division would give other shares.", "zero_of_the_shifts": "The blank only adds HfO₂ to HfO₂, which should shift nothing, yet its vacuum step lies 0.26 ± 0.05 V from that of the stack with no layer, for an unknown cause. So the zero of these shifts is unsure by about that much, and those from the blank were mostly more negative than the measured ones.", "threshold_shift_of_all_cells_V": {"mean": -0.817, "standard_error": 0.097, "cells": 127, "mean_from_the_stack_with_no_layer": -0.553}, "r2SCAN": {"vacuum_step_hafnia_less_silica_eV": -0.352, "slab_gap_eV": 4.456, "highest_filled_state_shares": {"O": 0.95, "Si": 0.0, "Hf": 0.04, "P": 0.01, "Ba": 0.0}, "lowest_empty_state_shares": {"O": 0.69, "Si": 0.31, "Hf": 0.0, "P": 0.0, "Ba": 0.0}, "threshold_shift_V": -0.415, "largest_force_left_eV_per_angstrom": 0.141, "dopants": {"Ba": {"effective_coordination_number": 6.27, "oxygen_bond_angstrom": 2.733, "share_of_its_oxygens_on_Si": 0.08, "share_of_its_oxygens_on_Hf": 0.46}, "P": {"effective_coordination_number": 3.88, "oxygen_bond_angstrom": 1.538, "share_of_its_oxygens_on_Si": 0.18, "share_of_its_oxygens_on_Hf": 0.45}}, "Si_O_Si_bridges": 46, "oxygens_on_one_Si": 4, "O_O_bonds": 0}, "structure_from_the_learned_potentials": {"cell_angstrom": [10.5, 10.5, 30.0], "elements": "O Si Si O O Si Si O O Si O O O O O O Si Si O O O O O Si O O O O O Si O O Si Si Si O O O O O Si O Si O O Si O Si O O O O O O Si Si Si O Si O Si O O O O O Si Si Si O O O O O Hf O O O O O Hf O Hf O Hf O O O O Hf O O O O O Hf O Hf Hf O Hf O O Hf Hf O O O O Hf O O Hf O O Hf Hf O Hf Hf O Hf Hf O O O Hf O O O O Hf O Hf O O Hf Hf O O O O O O O P O O O O O P O O O P O O O O Ba Ba P P O P O O O", "tags": "1000100101101101111100110000111110100111001011001001100111001011001001112222122121212212112222211222212112121122122112121111112121122112221111111111111111111111111111111", "positions_angstrom": [[0.1, 4.326, 9.79], [0.858, 0.258, 6.485], [0.683, 7.931, 6.137], [0.767, 7.976, 7.768], [7.864, 2.614, 13.096], [5.648, 7.048, 6.392], [1.409, 3.101, 6.55], [4.292, 5.512, 12.645], [6.904, 7.275, 5.34], [2.291, 0.663, 10.9], [0.605, 8.388, 12.127], [8.52, 2.298, 8.013], [3.893, 0.851, 10.666], [6.053, 10.167, 11.684], [2.857, 6.079, 7.857], [1.889, 9.739, 10.178], [2.935, 4.977, 13.453], [5.444, 1.043, 11.043], [9.848, 6.689, 10.97], [1.861, 6.881, 10.277], [10.346, 3.455, 6.292], [1.143, 9.414, 5.603], [1.936, 0.852, 12.503], [9.795, 8.276, 11.118], [4.306, 6.373, 5.736], [8.108, 4.556, 6.791], [7.948, 8.412, 7.424], [8.141, 2.042, 5.54], [8.302, 8.747, 11.569], [7.545, 2.5, 9.332], [8.75, 4.55, 11.576], [1.784, 6.032, 12.9], [4.547, 6.803, 11.662], [8.178, 8.204, 5.804], [6.759, 8.862, 11.053], [1.36, 10.481, 8.008], [1.685, 6.778, 5.61], [1.5, 2.006, 10.393], [6.547, 9.085, 9.457], [2.87, 5.65, 17.503], [8.206, 0.493, 6.093], [6.148, 6.028, 7.54], [8.948, 2.994, 11.993], [6.993, 0.261, 7.188], [2.36, 3.469, 13.166], [1.838, 7.328, 11.891], [1.627, 2.932, 8.137], [8.802, 3.104, 6.616], [10.026, 9.047, 9.712], [5.395, 8.51, 7.121], [6.852, 3.969, 9.042], [8.574, 2.256, 10.579], [4.378, 6.369, 10.098], [9.749, 0.4, 6.608], [2.838, 5.842, 6.263], [1.443, 3.413, 9.634], [9.413, 5.314, 10.317], [5.985, 7.573, 11.737], [6.639, 9.308, 7.857], [1.596, 1.596, 5.917], [1.34, 2.184, 13.259], [2.412, 4.269, 5.978], [3.381, 7.891, 12.103], [6.283, 1.522, 9.718], [9.667, 7.594, 5.614], [8.064, 9.692, 5.098], [2.94, 5.93, 9.476], [0.899, 9.18, 8.858], [7.376, 5.182, 8.108], [8.492, 5.844, 9.076], [10.404, 2.617, 12.603], [2.684, 4.405, 9.968], [4.574, 6.616, 23.09], [4.244, 8.365, 24.901], [3.095, 10.116, 24.475], [7.052, 4.866, 24.855], [8.317, 5.079, 20.684], [9.497, 8.369, 24.898], [7.095, 10.119, 22.895], [6.083, 3.213, 19.192], [0.431, 1.366, 23.369], [0.63, 6.579, 19.146], [5.688, 4.865, 23.376], [8.439, 8.218, 21.0], [3.098, 3.115, 24.473], [1.8, 4.871, 24.851], [4.717, 1.312, 17.458], [7.101, 6.61, 22.893], [6.157, 1.363, 21.215], [7.255, 9.976, 20.794], [4.571, 3.116, 23.082], [4.57, 10.119, 23.09], [9.822, 6.619, 23.085], [1.799, 1.366, 24.841], [9.496, 4.871, 24.902], [2.118, 10.111, 20.763], [3.127, 8.121, 20.345], [8.351, 6.616, 24.478], [5.686, 1.368, 23.38], [9.494, 1.362, 24.897], [8.349, 3.117, 24.483], [4.029, 0.357, 15.178], [1.846, 3.12, 22.889], [2.083, 3.196, 20.763], [4.708, 4.753, 19.189], [7.101, 3.116, 22.897], [3.549, 10.328, 19.41], [9.822, 3.12, 23.093], [0.694, 1.371, 21.119], [10.228, 1.345, 19.264], [9.816, 10.116, 23.08], [7.055, 8.366, 24.847], [0.929, 4.882, 17.935], [1.846, 10.113, 22.888], [1.85, 6.616, 22.888], [7.364, 3.384, 20.788], [7.105, 6.639, 20.656], [4.24, 1.37, 24.901], [4.676, 8.634, 19.089], [3.098, 6.615, 24.476], [3.53, 3.047, 19.248], [4.718, 1.445, 19.659], [1.803, 6.575, 20.805], [5.486, 6.691, 19.182], [0.819, 4.827, 21.359], [10.46, 1.476, 17.129], [0.437, 4.87, 23.374], [3.121, 5.128, 20.4], [1.802, 8.368, 24.845], [3.246, 1.454, 21.157], [0.689, 8.378, 21.245], [8.349, 10.115, 24.477], [7.052, 1.37, 24.856], [9.907, 8.454, 19.541], [5.874, 8.424, 21.172], [4.242, 4.862, 24.896], [0.435, 8.37, 23.37], [5.684, 8.367, 23.377], [8.358, 6.531, 16.305], [6.029, 10.139, 19.232], [5.787, 4.899, 21.156], [8.61, 2.289, 19.773], [7.032, 8.515, 16.917], [0.815, 10.008, 19.242], [6.669, 0.87, 14.309], [1.235, 1.873, 16.385], [8.87, 10.254, 19.615], [5.579, 2.1, 12.265], [3.242, 4.963, 15.062], [1.641, 3.294, 16.656], [8.142, 7.158, 18.786], [3.941, 5.587, 16.344], [1.094, 1.697, 14.83], [9.361, 4.578, 17.638], [5.854, 3.267, 14.45], [6.434, 2.183, 13.611], [0.289, 5.747, 16.131], [2.296, 0.817, 16.92], [0.81, 3.212, 19.179], [4.048, 9.387, 17.182], [7.032, 2.789, 16.671], [5.667, 8.93, 14.767], [8.234, 7.746, 17.343], [9.335, 5.247, 16.224], [8.769, 4.352, 15.192], [3.837, 0.34, 16.656], [9.563, 8.492, 17.433], [4.97, 4.635, 17.023], [4.512, 6.899, 15.945]]}, "structure_after_r2SCAN": {"cell_angstrom": [10.5, 10.5, 30.0], "elements": "O Si Si O O Si Si O O Si O O O O O O Si Si O O O O O Si O O O O O Si O O Si Si Si O O O O O Si O Si O O Si O Si O O O O O O Si Si Si O Si O Si O O O O O Si Si Si O O O O O Hf O O O O O Hf O Hf O Hf O O O O Hf O O O O O Hf O Hf Hf O Hf O O Hf Hf O O O O Hf O O Hf O O Hf Hf O Hf Hf O Hf Hf O O O Hf O O O O Hf O Hf O O Hf Hf O O O O O O O P O O O O O P O O O P O O O O Ba Ba P P O P O O O", "tags": "1000100101101101111100110000111110100111001011001001100111001011001001112222122121212212112222211222212112121122122112121111112121122112221111111111111111111111111111111", "positions_angstrom": [[0.062, 4.367, 9.742], [0.858, 0.258, 6.485], [0.683, 7.931, 6.137], [0.767, 7.976, 7.768], [7.865, 2.682, 13.106], [5.648, 7.048, 6.392], [1.409, 3.101, 6.55], [4.215, 5.577, 12.496], [6.904, 7.275, 5.34], [2.25, 0.702, 10.876], [0.552, 8.47, 12.085], [8.52, 2.298, 8.013], [3.859, 0.873, 10.67], [6.049, 10.286, 11.653], [2.857, 6.079, 7.857], [1.87, 9.769, 10.171], [2.848, 5.051, 13.259], [5.419, 1.127, 10.948], [9.807, 6.729, 10.956], [1.817, 7.005, 10.187], [10.346, 3.455, 6.292], [1.143, 9.414, 5.603], [1.834, 0.903, 12.46], [9.747, 8.321, 11.092], [4.306, 6.373, 5.736], [8.108, 4.556, 6.791], [7.948, 8.412, 7.424], [8.141, 2.042, 5.54], [8.271, 8.823, 11.541], [7.493, 2.482, 9.288], [8.6, 4.579, 11.429], [1.69, 6.091, 12.729], [4.502, 6.908, 11.609], [8.178, 8.204, 5.804], [6.73, 8.946, 11.052], [1.36, 10.481, 8.008], [1.685, 6.778, 5.61], [1.502, 2.056, 10.356], [6.528, 9.126, 9.451], [2.497, 6.22, 17.1], [8.206, 0.493, 6.093], [6.148, 6.028, 7.54], [8.853, 3.054, 11.906], [6.993, 0.261, 7.188], [2.322, 3.542, 12.952], [1.783, 7.432, 11.812], [1.627, 2.932, 8.137], [8.802, 3.104, 6.616], [10.001, 9.07, 9.675], [5.395, 8.51, 7.121], [6.852, 3.969, 9.042], [8.441, 2.204, 10.574], [4.34, 6.496, 10.038], [9.749, 0.4, 6.608], [2.838, 5.842, 6.263], [1.42, 3.471, 9.618], [9.38, 5.368, 10.268], [5.927, 7.681, 11.713], [6.639, 9.308, 7.857], [1.596, 1.596, 5.917], [1.251, 2.313, 13.083], [2.412, 4.269, 5.978], [3.324, 7.992, 12.042], [6.2, 1.51, 9.564], [9.667, 7.594, 5.614], [8.064, 9.692, 5.098], [2.906, 6.004, 9.465], [0.899, 9.18, 8.858], [7.376, 5.182, 8.108], [8.484, 5.907, 9.02], [10.367, 2.763, 12.344], [2.635, 4.488, 9.971], [4.104, 7.524, 22.67], [3.773, 9.273, 24.481], [2.625, 11.024, 24.056], [6.582, 5.774, 24.435], [7.854, 5.963, 20.269], [9.026, 9.276, 24.479], [6.625, 11.027, 22.476], [5.631, 4.071, 18.825], [-0.039, 2.274, 22.949], [0.22, 7.432, 18.661], [5.218, 5.773, 22.957], [7.971, 9.107, 20.543], [2.628, 4.023, 24.053], [1.33, 5.779, 24.432], [4.317, 2.167, 17.097], [6.631, 7.518, 22.474], [5.7, 2.258, 20.819], [6.816, 10.89, 20.381], [4.101, 4.024, 22.662], [4.099, 11.026, 22.671], [9.352, 7.527, 22.666], [1.329, 2.274, 24.422], [9.026, 5.779, 24.482], [1.665, 10.967, 20.361], [2.664, 9.002, 19.989], [7.881, 7.524, 24.059], [5.216, 2.276, 22.96], [9.024, 2.27, 24.477], [7.879, 4.025, 24.064], [3.474, 1.238, 14.858], [1.376, 4.028, 22.469], [1.628, 4.097, 20.355], [4.272, 5.628, 18.825], [6.631, 4.024, 22.477], [3.135, 11.188, 19.058], [9.352, 4.028, 22.673], [0.216, 2.264, 20.729], [9.77, 2.205, 18.913], [9.345, 11.024, 22.66], [6.584, 9.274, 24.427], [0.465, 5.703, 17.494], [1.376, 11.021, 22.468], [1.38, 7.523, 22.469], [6.91, 4.265, 20.394], [6.664, 7.52, 20.237], [3.77, 2.278, 24.481], [4.268, 9.513, 18.786], [2.628, 7.523, 24.057], [3.089, 3.939, 18.86], [4.26, 2.336, 19.279], [1.321, 7.452, 20.382], [5.029, 7.574, 18.797], [0.334, 5.72, 20.926], [9.97, 2.173, 16.8], [-0.034, 5.778, 22.954], [2.655, 6.017, 20.009], [1.332, 9.276, 24.426], [2.766, 2.346, 20.748], [0.197, 9.246, 20.81], [7.879, 11.023, 24.058], [6.582, 2.278, 24.436], [9.442, 9.328, 19.083], [5.412, 9.343, 20.742], [3.772, 5.77, 24.476], [-0.035, 9.277, 22.951], [5.214, 9.275, 22.957], [7.925, 7.364, 15.862], [5.62, 11.04, 18.824], [5.33, 5.787, 20.747], [8.13, 3.159, 19.351], [6.482, 9.243, 16.513], [0.373, 10.874, 18.842], [6.319, 1.243, 14.288], [0.766, 2.551, 16.09], [8.428, 11.131, 19.193], [5.628, 2.31, 12.029], [3.083, 5.112, 14.866], [1.011, 4.028, 16.15], [7.708, 7.967, 18.352], [3.574, 6.14, 15.954], [0.74, 2.05, 14.616], [8.899, 5.391, 17.172], [5.773, 3.712, 14.084], [6.324, 2.486, 13.459], [-0.154, 6.57, 15.688], [1.897, 1.683, 16.778], [0.371, 4.063, 18.746], [3.64, 10.232, 16.826], [6.779, 3.522, 16.453], [4.935, 9.57, 14.441], [7.743, 8.56, 16.91], [8.888, 6.077, 15.761], [8.323, 5.193, 14.725], [3.404, 1.196, 16.343], [9.035, 9.377, 16.982], [4.758, 5.512, 16.717], [3.834, 7.443, 15.292]]}, "run_times": ["melt and quench of 2 cells with the learned potential PET-MAD, 64 runs (169 atoms): 2,009 to 7,471 s each on 4 vCPUs (AMD EPYC, Intel Xeon).", "r²SCAN relaxation, 128 runs (169 atoms): 152 to 1,384 s each on 16 vCPUs (AMD EPYC, Intel Xeon).", "HSE06 single point, 4 runs (169 atoms): 619 to 763 s each on 16 vCPUs (AMD EPYC)."]}